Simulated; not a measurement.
{"formula": "Na2TcI6", "space_group": "R-3", "property": "band gap", "method": {"name": "HSE06, without phonons or spin–orbit coupling", "program": "dft", "known_error": "In our one test on a magnet of a 4d or 5d metal HSE06's gap was about 2 eV wider than the measured one, and in 44 magnetic insulators of 3d metals it missed by 0.7 eV on average."}, "notes": ["Whether the gap is direct is judged in the zone of the magnetic cell, which is twice as large as the crystal's primitive cell and folds its bands.", "Spin–orbit coupling, which is left out, may change this gap.", "The remaining notes are on the crystal's structure and ground state.", "r²SCAN+rVV10 can choose the wrong magnetic order, or give one to a crystal that really has none."], "caution": "The crystal's structure or ground state is in some doubt; see the notes after the results.", "values": {"band_gap_eV": 1.86, "gap_type": "direct", "least_direct_gap_eV": 1.86, "band_gap_with_spin_orbit_eV": null}, "structure": {"cell": {"a": 7.55, "c": 19.514}, "sites": [["Na", "6c", 0, 0, 0.3195], ["Tc", "3a", 0, 0, 0], ["I", "18f", 0.0275, 0.3069, 0.0835]], "relaxed_in": "r²SCAN+rVV10", "starting_structure": "a calculated one, made by putting other elements into a structure from the Materials Project or the Crystallography Open Database and relaxing it with the learned potential PET-OMat"}, "ground_state": {"method": "r²SCAN+rVV10", "program": "dft", "energy_above_hull_meV_per_atom": 9, "band_gap_eV": 1.22, "band_gap_with_spin_orbit_eV": 0.94, "magnetic_order": "antiferromagnetic"}, "notes_on_the_results": {"notes": ["HSE06 with spin–orbit coupling isn't set up here for magnets. The change that the coupling makes in r²SCAN+rVV10 would leave a gap of 1.59 eV, but what it does to this partly filled shell there needn't hold in HSE06.", "The remaining notes are on the crystal's structure and ground state.", "The ground state's band edges weren't searched for again with spin–orbit coupling, so its gap with that may be too wide."]}, "run_times": {"this_property": ["HSE06 single point with band energies (18 atoms, 12 k-points, bands at 7 k-points, spin-polarised): 2.3 min on 32 vCPUs (Intel Xeon)."]}}